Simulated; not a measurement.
{"fragment": "CH3C(CH)CH", "formula": "C4H5", "face": "Mo₃Si(110)", "about": "Part of a network of reactions for the thermal atomic layer deposition of Mo3Si on itself. The slab was cut from the crystal at rev-vdW-DF2's lattice (a = 4.891 Å), and is 6.7 Å thick, with its lowest 44% of atoms held and Si outermost. In rev-vdW-DF2 it had the lowest surface energy of 15 endings of 5 low-index faces that aren't polar, each in its smallest cell, at chemical potentials midway between those of the film's equilibria with its two neighbouring solids. In rev-vdW-DF2's tests of this slab with Cl, CO and an adatom, a finer k-mesh than the energies' moved an energy of adsorption by up to 0.008 eV (0.5%), a wider cell (where the site was the same) by 0.005 eV (0.3%), and more held layers by 0.05 eV (3.1%), where the percentages are of those energies' mean size.", "method": "Plane-wave PAW DFT. rev-vdW-DF2 made the structures and vibrations, from starts that learned potentials proposed, and r²SCAN+rVV10, optB88-vdW and RPBE are single points on those structures. optB88-vdW is close kin to rev-vdW-DF2, so their agreement shows little, and RPBE has no dispersion, so it binds large fragments too weakly. A star marks what is adsorbed. Each fragment is alone in its cell on a clean face, where a film that grows is crowded and rough. Energies are electronic, with no zero-point energy unless they say so. The slab is Mo48Si24, with its lowest 32 atoms held, in a cell of 1.35 nm² by 25 Å, with a dipole correction. Its k-mesh is 2×2 shifted for structures and 3×3 shifted for energies, which are extrapolated from a Gaussian smearing of 0.2 eV. Each energy had a search for lower electronic states. rev-vdW-DF2's also tested for a magnet, and the other methods have spin only where it found one. Free molecules and solids were relaxed in rev-vdW-DF2 too, in cells and meshes of their own, and each method has one cutoff for them and the slab. Atoms count as bonded within 1.22 times the sum of their covalent radii plus 0.1 Å, and hollows of different stacking aren't told apart. Wavenumbers are with the slab held still, so by the reduced mass the stretch of a bond to one of its atoms is too low, by up to about half where that atom is much the lighter.", "search": "The learned potential PET-MAD relaxed 112 starts, which were made by docking it at random sites. It then tried 64 changes to the lowest. Another learned potential relaxed 144 more starts. DFT relaxed 5 of the proposed structures.", "known_errors": ["Against 9 binding energies of H, O and small molecules on Ru, Rh and Ir, derived from measurements, the mean absolute error was 0.33 eV (29% of the mean size) in rev-vdW-DF2, 0.49 (43%) in r²SCAN+rVV10, 0.33 (29%) in optB88-vdW and 0.29 (25%) in RPBE. In rev-vdW-DF2, all of them were too strong. RPBE's error is mostly that of NH₃ and two alkanes, which it binds too weakly or not at all. In rev-vdW-DF2, 7 differences between them of over 0.2 eV (0.61 on average) were 25% off, and 100% had the right sign. So rev-vdW-DF2 missed our pass mark (0.2 eV and 25%, with differences under 50% off and 85% right in sign). Trends between faces are barely tested. No measured case had a halogen, a precursor or a large ligand, or was on Mo or a compound.", "A random 75 early fragments were searched again, about three times as hard and from another seed. In rev-vdW-DF2 that found a state over 0.1 eV lower (3% of a mean formation energy) in 6 of them, by at most 0.8 eV. The larger ones among them had had about 50 to 65 starts on PET-MAD, where later ones have 112."], "first_starts_that_became_something_else_on_PET-MAD": {"cyclo[C(CH3)CHCH]*": 4}, "formation_energy_eV": {"reaction": "4 CH4(g) → CH3C(CH)CH* + 5.5 H2(g)", "rev-vdW-DF2": 3.2, "r²SCAN+rVV10": 3.67, "optB88-vdW": 3.19, "RPBE": 4.44, "range": "1.25 eV, 34% of their mean size (0.48 eV without RPBE)", "signs": "agree"}, "in_rev-vdW-DF2": {"bonded": "C to 1 Mo and 1 Si (×2)", "bonds_to_the_slab_Å": {"C1–Si(s)": [1.96], "C1–Mo(s)": [2.24], "C4–Si(s)": [1.96], "C4–Mo(s)": [2.24]}, "own_bonds_Å": {"C1–H2": 1.1, "C1–C3": 1.42, "C3–C4": 1.42, "C4–H5": 1.1, "C3–C6": 1.5, "C6–H7": 1.1, "C6–H8": 1.1, "C6–H9": 1.1}, "bader_charge_e": -1.5, "bader_charges_e": {"C1": -0.83, "H2": 0.03, "C3": 0.02, "C4": -0.83, "H5": 0.03, "C6": 0.02, "H7": 0.02, "H8": 0.02, "H9": 0.03}, "work_function_eV": {"clean": 4.7, "with_it": 4.24}, "d_band_centre_of_the_bonded_atoms_when_clean_eV": -0.28, "largest_move_of_a_slab_atom_Å": 0.18, "wavenumbers_cm-1": "41 64 148 247 288 302 343 538 590 645 796 821 892 972 998 1084 1147 1316 1330 1339 1421 1435 2926 2980 2984 2991 3032", "poses_and_their_eV_above_it_on_the_structures_mesh": [["C to 1 Mo and 1 Si (×2)", 0.0], ["C to 1 Mo and 1 Si; C to 1 Mo; C to 2 Mo and 1 Si; H to 1 Mo", 0.31], ["C to 2 Mo and 1 Si (×2); C to 1 Mo", 0.43], ["C to 1 Mo and 1 Si; C to 1 Mo; C to 2 Mo and 1 Si; H to 1 Mo", 0.59]], "structure_Å": "C1 0.00 0.00 1.36; H2 0.31 0.85 1.99; C3 -0.59 -1.09 2.06; C4 -1.20 -2.17 1.36; H5 -1.51 -3.02 1.98; C6 -0.54 -1.13 3.56; H7 -0.39 -0.13 3.99; H8 -1.46 -1.57 3.98; H9 0.30 -1.76 3.87; Mo(s) -0.94 0.53 -0.60; Si(s) 1.38 -0.44 0.05; Mo(s) -0.26 -2.70 -0.60; Si(s) -2.58 -1.72 0.05"}, "run_times": ["a search for a fragment's poses with the learned potential PET-MAD (81 atoms): 1,089 s on 16 vCPUs (Intel Xeon).", "relaxations with a learned potential, and not DFT (81 atoms): 21 s on one shared H100.", "rev-vdW-DF2 relaxation of a slab, 6 runs (72 to 81 atoms): 31 to 744 s each on 16 vCPUs (AMD EPYC, Intel Xeon).", "rev-vdW-DF2 single point on a slab, with a search for lower electronic states, 3 runs (72 to 81 atoms): 15 to 480 s each on 16 vCPUs (AMD EPYC, Intel Xeon).", "r²SCAN+rVV10 single point on a slab, with a search for lower electronic states, 2 runs (72 to 81 atoms): 108 to 248 s each on 16 vCPUs (AMD EPYC, Intel Xeon).", "optB88-vdW single point on a slab, with a search for lower electronic states, 2 runs (72 to 81 atoms): 43 to 79 s each on 16 vCPUs (AMD EPYC, Intel Xeon).", "RPBE single point on a slab, with a search for lower electronic states, 2 runs (72 to 81 atoms): 35 to 82 s each on 16 vCPUs (AMD EPYC).", "rev-vdW-DF2 force constants of an adsorbate by finite differences in the DFT code, 2 runs (81 atoms): 421 to 623 s each on 16 vCPUs (AMD EPYC)."]}